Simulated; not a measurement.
{"material": "amorphous SiO₂/largely crystalline HfO₂ with an oxide layer of 75% Pb and 25% V", "family": "dipole layers between amorphous silica and largely crystalline hafnia", "design": {"dopant": "Pb", "codopant": "V", "share": 25}, "added_cations_1e14_per_cm2": {"Pb": 5.44, "V": 1.81}, "method": "Learned potentials made this structure. NEP89 quenched the two films, and PET-MAD relaxed them, and then, with every mass set to 25 u, melted the middle of the stack at 5000 K, held it at 3200 K for 4.5 ps, cooled it to 1400 K in 9 ps and then to 100 K, and relaxed it. r²SCAN at 500 eV (PAW, Γ point, dipole correction) then relaxed it for up to 12 steps, towards 0.12 eV/Å. Atoms tagged 0 stayed where the potentials put them, and those tagged 2 moved as one body. The undoped stacks' and crystalline oxides' values were calculated beforehand in the DFT code, with the same PAW files. A threshold shift is the vacuum step of a blank, which is the same stack with a layer of HfO₂, less this stack's.", "check_against_measurements": "This method missed its check: for six elements, differences between mean shifts were 0.32 V off, where 0.25 was allowed and predicting no change gives 0.44. That supports a large change's direction, and not its size. The other quantities are unchecked. No measured shift was compared for Pb. No measured shift was compared for V.", "limits": "There is no silicon channel, gate metal or fixed charge, and the layer was put at the interface by hand. The potentials have no explicit long-range electrostatics. PET-MAD's energies favour large dipoles more than r²SCAN's do, so it probably exaggerates differences between layers. The slab's free faces can set its gap. The melt's height is fixed by an assumed volume for each oxide, which the added thickness mostly repeats.", "note": "This is one small glass. Its step scatters from glass to glass by 0.6 to 1.2 V, depending on the layer, so only the mean of many is a prediction. A state's shares are as the DFT code divides it among the atoms, and another division would give other shares.", "zero_of_the_shifts": "The blank only adds HfO₂ to HfO₂, which should shift nothing, yet its vacuum step lies 0.26 ± 0.05 V from that of the stack with no layer, for an unknown cause. So the zero of these shifts is unsure by about that much, and those from the blank were mostly more negative than the measured ones.", "threshold_shift_of_all_cells_V": {"mean": -0.784, "standard_error": 0.07, "cells": 127, "mean_from_the_stack_with_no_layer": -0.523}, "r2SCAN": {"vacuum_step_hafnia_less_silica_eV": 0.813, "slab_gap_eV": 2.458, "highest_filled_state_shares": {"O": 0.96, "Si": 0.0, "Hf": 0.04, "Pb": 0.0, "V": 0.0}, "lowest_empty_state_shares": {"O": 0.28, "Si": 0.01, "Hf": 0.03, "Pb": 0.02, "V": 0.66}, "threshold_shift_V": -2.402, "largest_force_left_eV_per_angstrom": 0.428, "dopants": {"Pb": {"effective_coordination_number": 3.48, "oxygen_bond_angstrom": 2.345, "share_of_its_oxygens_on_Si": 0.11, "share_of_its_oxygens_on_Hf": 0.83}, "V": {"effective_coordination_number": 3.74, "oxygen_bond_angstrom": 1.704, "share_of_its_oxygens_on_Si": 0.12, "share_of_its_oxygens_on_Hf": 0.62}}, "Si_O_Si_bridges": 45, "oxygens_on_one_Si": 5, "O_O_bonds": 0}, "structure_from_the_learned_potentials": {"cell_angstrom": [10.5, 10.5, 30.0], "elements": "O Si O O Si O O O O O O O Si Si O O Si Si O O Si O O O O O O Si Si O Si Si O Si Si Si O Si O O O Si Si O O O O O Si Si O O Si Si O O O O O O Si O O O O Si O O O O Si O O O O Hf O O Hf O O O O O O O Hf O O O O O O Hf O O O O Hf O O O Hf Hf O O Hf Hf O O O O O O O O Hf O Hf O Hf Hf O Hf O Hf O Hf O Hf Hf O Hf O O Hf O Hf Hf O O Hf O Hf O Pb O Pb Pb Pb Pb O O O O Pb V O O O O V O", "tags": "1110101000100111000001001001111110110001010111110001001000010100101100101222221122111122212121221122121111222111111212221222212121112121222112111111111111111111111", "positions_angstrom": [[1.96, 4.641, 10.388], [0.796, 8.981, 10.985], [9.281, 0.22, 11.916], [10.174, 3.996, 5.351], [5.043, 1.425, 11.785], [6.128, 1.006, 5.829], [5.575, 1.478, 10.252], [4.032, 7.667, 8.452], [0.287, 7.834, 7.667], [8.171, 8.088, 8.016], [5.578, 0.028, 12.433], [9.475, 1.37, 5.742], [5.433, 10.312, 6.723], [3.162, 3.845, 9.617], [7.157, 9.427, 10.704], [9.089, 8.956, 14.26], [9.619, 8.668, 8.416], [2.504, 10.096, 6.985], [2.319, 4.42, 5.729], [2.261, 8.677, 6.182], [0.765, 8.012, 6.122], [7.025, 6.822, 10.149], [1.303, 0.606, 6.612], [10.314, 9.224, 5.511], [8.375, 6.963, 12.497], [5.412, 8.695, 6.405], [7.575, 3.194, 5.653], [0.622, 4.013, 11.112], [5.72, 9.226, 11.469], [4.452, 4.119, 10.591], [6.938, 6.683, 11.777], [8.468, 10.355, 10.667], [10.056, 3.97, 9.908], [4.936, 7.294, 7.148], [5.002, 4.23, 12.145], [2.119, 1.48, 10.963], [6.409, 2.52, 7.955], [6.594, 1.3, 9.016], [6.242, 6.45, 7.595], [2.678, 2.246, 9.617], [8.523, 5.543, 8.575], [9.566, 7.724, 13.361], [10.264, 0.127, 6.396], [8.095, 1.029, 9.613], [3.427, 1.355, 11.904], [0.267, 8.265, 12.315], [6.274, 5.261, 12.171], [5.874, 7.835, 12.257], [9.132, 2.937, 6.059], [0.816, 5.0, 5.983], [6.099, 10.469, 8.206], [1.964, 8.08, 10.294], [6.217, 2.586, 6.33], [9.75, 4.507, 8.448], [10.254, 6.57, 14.358], [9.269, 3.171, 7.663], [0.504, 5.069, 7.581], [4.152, 6.164, 6.272], [0.719, 6.55, 5.419], [4.405, 9.191, 10.503], [3.755, 4.588, 6.502], [10.423, 4.711, 12.347], [2.544, 9.824, 8.577], [3.454, 4.271, 8.066], [1.404, 10.492, 10.991], [7.463, 6.754, 8.588], [3.85, 4.51, 13.229], [5.606, 2.737, 12.525], [3.888, 0.28, 6.582], [4.923, 3.544, 6.003], [3.268, 8.666, 9.468], [9.679, 10.195, 7.859], [4.114, 7.681, 21.041], [2.773, 2.476, 22.629], [0.047, 2.467, 22.824], [4.177, 7.717, 23.119], [2.805, 0.718, 24.58], [8.057, 0.719, 24.581], [8.786, 3.58, 17.625], [0.254, 7.723, 17.008], [0.041, 5.964, 22.828], [8.051, 4.218, 24.595], [1.583, 1.128, 20.454], [0.097, 2.773, 18.37], [8.523, 1.624, 17.036], [6.835, 0.112, 19.869], [9.424, 4.214, 23.12], [2.801, 4.216, 24.59], [0.366, 0.712, 24.639], [1.534, 3.711, 20.274], [2.765, 5.961, 22.632], [3.984, 4.183, 21.077], [8.014, 5.962, 22.634], [3.097, 4.013, 15.02], [8.024, 2.478, 22.634], [0.048, 9.462, 22.82], [1.736, 6.206, 19.251], [4.532, 4.754, 16.152], [1.515, 2.466, 24.212], [8.054, 7.715, 24.585], [1.974, 8.958, 19.352], [5.613, 7.722, 24.649], [10.35, 7.245, 19.031], [8.383, 0.298, 18.611], [10.122, 9.763, 18.861], [9.964, 5.294, 18.412], [4.177, 4.218, 23.119], [6.766, 2.47, 24.216], [5.294, 9.466, 22.827], [9.63, 0.646, 21.02], [7.58, 9.687, 17.148], [2.124, 7.724, 15.133], [1.722, 5.291, 16.302], [5.475, 2.864, 19.588], [7.157, 4.617, 18.054], [0.363, 7.715, 24.644], [10.319, 2.542, 20.441], [5.617, 0.718, 24.642], [9.429, 7.713, 23.116], [5.61, 4.218, 24.648], [1.348, 4.408, 18.353], [4.183, 0.72, 23.115], [2.802, 7.715, 24.587], [6.761, 5.967, 24.219], [5.298, 2.471, 22.826], [6.566, 1.834, 20.762], [5.29, 5.97, 22.833], [0.718, 9.778, 20.722], [2.772, 9.465, 22.631], [9.937, 3.868, 14.149], [3.362, 5.984, 20.437], [9.369, 4.162, 21.053], [1.514, 9.462, 24.212], [10.238, 7.889, 20.907], [8.024, 9.465, 22.632], [3.238, 2.41, 20.175], [0.36, 4.214, 24.646], [9.434, 0.714, 23.114], [6.764, 9.467, 24.214], [4.501, 0.899, 21.008], [3.208, 3.572, 18.352], [1.51, 5.962, 24.216], [4.791, 5.863, 19.044], [5.174, 4.241, 17.937], [5.689, 2.218, 16.972], [10.447, 0.429, 13.792], [8.346, 7.388, 18.841], [7.416, 5.712, 20.219], [1.505, 9.978, 17.488], [7.186, 0.794, 15.43], [4.568, 9.461, 19.616], [8.255, 2.273, 19.539], [4.685, 10.32, 16.283], [1.223, 3.388, 14.568], [9.104, 4.365, 15.869], [7.708, 7.553, 16.729], [0.97, 6.798, 15.71], [0.993, 2.464, 11.577], [9.1, 2.115, 14.045], [3.343, 2.124, 15.599], [9.809, 9.016, 10.034], [4.257, 1.29, 16.845], [3.426, 0.986, 18.395]]}, "structure_after_r2SCAN": {"cell_angstrom": [10.5, 10.5, 30.0], "elements": "O Si O O Si O O O O O O O Si Si O O Si Si O O Si O O O O O O Si Si O Si Si O Si Si Si O Si O O O Si Si O O O O O Si Si O O Si Si O O O O O O Si O O O O Si O O O O Si O O O O Hf O O Hf O O O O O O O Hf O O O O O O Hf O O O O Hf O O O Hf Hf O O Hf Hf O O O O O O O O Hf O Hf O Hf Hf O Hf O Hf O Hf O Hf Hf O Hf O O Hf O Hf Hf O O Hf O Hf O Pb O Pb Pb Pb Pb O O O O Pb V O O O O V O", "tags": "1110101000100111000001001001111110110001010111110001001000010100101100101222221122111122212121221122121111222111111212221222212121112121222112111111111111111111111", "positions_angstrom": [[2.031, 4.716, 10.331], [0.814, 9.075, 10.966], [9.287, 0.411, 11.875], [10.174, 3.996, 5.351], [5.059, 1.479, 11.805], [6.128, 1.006, 5.829], [5.602, 1.501, 10.265], [4.032, 7.667, 8.452], [0.287, 7.834, 7.667], [8.171, 8.088, 8.016], [5.595, 0.083, 12.446], [9.475, 1.37, 5.742], [5.433, 10.312, 6.723], [3.214, 3.873, 9.612], [7.188, 9.494, 10.73], [8.997, 9.156, 14.18], [9.619, 8.668, 8.416], [2.504, 10.096, 6.985], [2.319, 4.42, 5.729], [2.261, 8.677, 6.182], [0.765, 8.012, 6.122], [7.052, 6.89, 10.141], [1.303, 0.606, 6.612], [10.314, 9.224, 5.511], [8.423, 7.051, 12.491], [5.412, 8.695, 6.405], [7.575, 3.194, 5.653], [0.71, 4.119, 11.091], [5.744, 9.279, 11.493], [4.546, 4.159, 10.502], [6.992, 6.748, 11.777], [8.487, 10.436, 10.662], [10.108, 4.013, 9.912], [4.936, 7.294, 7.148], [5.061, 4.333, 12.063], [2.146, 1.553, 10.967], [6.409, 2.52, 7.955], [6.594, 1.3, 9.016], [6.242, 6.45, 7.595], [2.712, 2.287, 9.613], [8.523, 5.543, 8.575], [9.551, 7.907, 13.358], [10.264, 0.127, 6.396], [8.11, 1.054, 9.552], [3.447, 1.382, 11.899], [0.229, 8.44, 12.29], [6.38, 5.292, 12.104], [5.913, 7.88, 12.263], [9.132, 2.937, 6.059], [0.816, 5.0, 5.983], [6.099, 10.469, 8.206], [1.98, 8.138, 10.318], [6.217, 2.586, 6.33], [9.75, 4.507, 8.448], [10.377, 6.905, 14.375], [9.269, 3.171, 7.663], [0.504, 5.069, 7.581], [4.152, 6.164, 6.272], [0.719, 6.55, 5.419], [4.443, 9.21, 10.498], [3.755, 4.588, 6.502], [10.632, 4.959, 12.293], [2.544, 9.824, 8.577], [3.454, 4.271, 8.066], [1.397, 10.592, 10.932], [7.463, 6.754, 8.588], [3.869, 4.81, 13.01], [5.577, 2.829, 12.511], [3.888, 0.28, 6.582], [4.923, 3.544, 6.003], [3.292, 8.685, 9.484], [9.679, 10.195, 7.859], [4.374, 8.641, 20.705], [3.043, 3.508, 22.292], [0.317, 3.5, 22.487], [4.447, 8.75, 22.783], [3.075, 1.752, 24.244], [8.327, 1.752, 24.244], [8.946, 4.534, 17.403], [0.7, 8.724, 16.728], [0.311, 6.997, 22.492], [8.321, 5.251, 24.258], [1.83, 2.155, 20.151], [0.304, 3.776, 18.135], [8.839, 2.488, 16.942], [7.098, 1.142, 19.671], [9.694, 5.247, 22.783], [3.071, 5.249, 24.253], [0.636, 1.745, 24.302], [1.817, 4.744, 19.946], [3.034, 6.994, 22.295], [4.253, 5.23, 20.73], [8.284, 6.995, 22.297], [3.287, 4.709, 14.922], [8.294, 3.511, 22.297], [0.317, 10.495, 22.484], [1.839, 7.185, 18.964], [4.852, 5.521, 15.744], [1.784, 3.5, 23.875], [8.324, 8.748, 24.248], [2.423, 10.042, 19.094], [5.882, 8.755, 24.312], [10.519, 8.24, 18.698], [8.729, 1.259, 18.538], [10.445, 10.558, 18.577], [10.209, 6.273, 17.694], [4.447, 5.251, 22.782], [7.036, 3.503, 23.88], [5.563, 10.499, 22.491], [9.901, 1.613, 20.607], [7.91, 10.577, 17.106], [2.106, 8.503, 14.493], [2.187, 6.323, 16.078], [5.661, 3.86, 19.248], [7.336, 5.6, 17.826], [0.632, 8.748, 24.307], [10.603, 3.579, 20.16], [5.887, 1.751, 24.305], [9.699, 8.746, 22.78], [5.88, 5.251, 24.311], [1.554, 5.39, 18.002], [4.453, 1.753, 22.779], [3.072, 8.748, 24.25], [7.031, 7.0, 23.883], [5.568, 3.504, 22.49], [6.77, 2.886, 20.469], [5.56, 7.003, 22.496], [1.076, 10.752, 20.427], [3.041, 10.498, 22.294], [10.136, 4.306, 14.17], [3.525, 6.99, 20.099], [9.65, 5.256, 20.688], [1.783, 10.495, 23.875], [10.575, 8.886, 20.587], [8.293, 10.498, 22.295], [3.486, 3.42, 19.839], [0.629, 5.247, 24.309], [9.704, 1.747, 22.777], [7.034, 10.5, 23.877], [4.739, 1.926, 20.7], [3.389, 4.478, 17.914], [1.78, 6.995, 23.879], [4.836, 6.866, 18.583], [5.368, 5.212, 17.616], [5.968, 3.097, 16.724], [10.492, 0.555, 13.759], [8.528, 8.192, 18.679], [7.548, 6.604, 20.046], [1.789, 10.945, 17.198], [7.481, 1.686, 15.38], [4.861, 10.424, 19.328], [8.471, 3.331, 19.321], [5.041, 11.097, 16.201], [1.319, 4.16, 15.016], [8.807, 4.836, 15.486], [7.56, 8.513, 16.644], [1.204, 7.621, 15.467], [1.082, 2.589, 11.605], [9.494, 2.472, 13.994], [3.639, 2.81, 15.319], [9.824, 9.068, 10.016], [4.574, 2.113, 16.625], [3.734, 1.942, 18.158]]}, "run_times": ["melt and quench of 2 cells with the learned potential PET-MAD, 64 runs (163 atoms): 3,244 to 5,828 s each on 4 vCPUs (AMD EPYC, Intel Xeon).", "r²SCAN relaxation, 127 runs (163 atoms): 108 to 819 s each on 16 vCPUs (AMD EPYC, Intel Xeon).", "HSE06 single point, 4 runs (163 atoms): 756 to 891 s each on 16 vCPUs (AMD EPYC)."]}